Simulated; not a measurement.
{"material": "amorphous Si₆₀B₄₀ oxide", "family": "silicate glasses and oxynitrides", "design": {"base": "Si", "second": "B", "second_percent": 40, "third": null, "third_percent": 0, "fourth": null, "fourth_percent": 0, "nitrogen": 0}, "nominal_atomic_percent": {"B": 14.29, "O": 64.29, "Si": 21.43}, "method": "One cell of this glass, which learned potentials quenched from the melt and DFT then relaxed. One cell's values scatter about the glass's. Springs kept the hot anions from pairing. So fast a quench leaves more disorder than a real glass has, and the composition may really crystallise or unmix. VASP then calculated the cells in r²SCAN+rVV10 at one k-point, without spin. A cell counts as relaxed if no force is over 0.15 eV/Å. A learned potential proposes how the ions follow a strain or a field, and directions in which it slides are pinned. That can leave one cell's modulus a fifth too high. The moduli are Voigt's averages, an upper bound. Neighbours are counted within 1.32 times the cation's usual distance to its three nearest anions, and their means are over the cations. The mean bond length averages each kind of bond's median. The formation energy is from the elements' crystals and molecules, whose runs had their own cutoff and k-meshes, with no correction. The electrons' responses are plain r²SCAN's. The spectrum is of independent electrons on a finer mesh, with the empty bands raised by HSE06's shift. Tauc's line is fitted where α is 30,000 to 200,000 per cm, and no gap is given where it ends well below the cells' lowest transitions. The index is at 633 nm, from ε∞ in a finite field, with that spectrum's dispersion.", "check_against_measurements": {"summary": "Against measurements on dense films and bulk glasses of oxides and oxynitrides, this method's mean error, and its root-mean-square error in a change, were: density 1% low and 5% (45 cases); Young's modulus 18% low and 21% (29 cases); index 1% high and 3% (34 cases); dielectric constant κ 3% low and 37% (76 cases); Tauc gap 13% low and 23% (31 cases, and 1 with no value). Over amorphous materials of all sorts, they were 1% high and 2% for 50 bond lengths, and 1% high and 13% for 53 coordination numbers. No formation energy or thermal conductivity was compared.", "properties": {"density": {"bar": "met", "least_change_taken_as_resolved": "12%"}, "Young's modulus": {"bar": "missed, with an error in a change of 21% (23% among films), against a bar of 11% and 64% for predicting no change", "least_change_taken_as_resolved": "26%"}, "refractive index": {"bar": "missed, with an error in a change of 4.1% among films, against a bar of 3.5% and 19% for predicting no change", "least_change_taken_as_resolved": "7%"}, "dielectric constant κ": {"bar": "missed, with an error in a change of 37% (45% among films), against a bar of 15% and 90% for predicting no change", "least_change_taken_as_resolved": "57%"}, "Tauc gap": {"bar": "missed, with an error in a change of 23%, against a bar of 9% and 39% for predicting no change", "least_change_taken_as_resolved": "26%"}, "mean bond length": {"bar": "missed, with an error in a change of 2.7% among films, against a bar of 2% and 22% for predicting no change", "least_change_taken_as_resolved": "4%"}, "mean coordination number": {"bar": "missed, with an error in a change of 13% (15% among films), against a bar of 10% and 69% for predicting no change", "least_change_taken_as_resolved": "17%"}}}, "atoms_in_the_cell": {"B": 14, "O": 63, "Si": 21}, "density_g_per_cm3": 2.172, "youngs_modulus_gpa": 44.864, "mean_coordination": 3.6, "mean_bond_length_angstrom": 1.535, "formation_energy_ev_per_atom": -2.823, "static_dielectric_constant": 3.8, "refractive_index": 1.477, "tauc_gap_ev": 8.421, "bulk_modulus_gpa": 27.091, "shear_modulus_gpa": 18.327, "electronic_dielectric_constant": 2.159, "hse06_gap_between_levels_at_gamma_ev": 7.381, "failures": [], "structure_from_the_learned_potential": {"cubic_cell_side_angstrom": 11.0, "positions_angstrom": {"B": [[2.804, 3.105, 9.979], [6.137, 10.625, 7.066], [8.346, 10.297, 1.088], [0.258, 8.754, 0.413], [5.694, 3.757, 6.054], [4.838, 1.722, 3.26], [9.053, 8.724, 10.519], [2.209, 5.261, 8.835], [4.83, 9.272, 10.09], [9.742, 4.717, 5.024], [10.427, 10.61, 7.102], [8.218, 1.411, 10.827], [1.13, 6.864, 10.288], [6.262, 7.173, 2.888]], "O": [[9.459, 3.391, 4.858], [5.693, 6.031, 3.419], [0.494, 0.314, 6.615], [10.158, 8.415, 4.167], [2.903, 0.278, 0.688], [6.944, 3.766, 5.501], [10.373, 9.059, 10.43], [5.229, 1.504, 0.093], [8.139, 7.771, 5.859], [1.706, 0.155, 3.031], [8.476, 8.045, 9.503], [8.455, 10.215, 4.89], [4.127, 8.531, 10.983], [7.758, 1.543, 4.281], [4.378, 10.492, 9.653], [6.698, 6.929, 7.938], [5.566, 8.059, 2.138], [10.975, 4.113, 0.317], [9.6, 0.138, 8.056], [0.711, 2.386, 2.072], [2.866, 1.428, 6.472], [8.34, 8.996, 0.681], [10.141, 0.694, 3.396], [8.259, 1.881, 9.545], [2.234, 6.219, 9.808], [5.12, 0.155, 6.331], [1.506, 5.462, 7.681], [1.26, 7.222, 3.256], [8.462, 2.131, 6.872], [5.243, 2.737, 6.861], [7.651, 2.108, 0.856], [5.43, 7.286, 5.618], [4.379, 0.522, 2.801], [7.969, 10.669, 2.34], [1.328, 7.969, 0.065], [6.642, 6.461, 10.617], [7.896, 5.216, 1.765], [8.716, 0.175, 0.092], [10.858, 6.381, 10.108], [3.25, 9.216, 2.347], [2.816, 4.057, 9.013], [5.539, 2.59, 2.465], [6.0, 8.826, 9.598], [4.855, 4.779, 5.781], [2.467, 3.349, 0.29], [1.046, 2.027, 4.659], [0.087, 9.113, 1.728], [6.389, 9.315, 6.925], [4.568, 2.083, 4.538], [10.526, 5.131, 6.06], [0.809, 2.943, 7.032], [8.617, 4.841, 10.335], [3.256, 6.051, 4.289], [10.182, 9.348, 6.627], [1.691, 4.781, 2.374], [7.591, 7.403, 3.084], [9.205, 5.603, 4.158], [3.159, 1.849, 9.578], [6.108, 4.046, 0.28], [9.956, 6.835, 2.056], [6.894, 0.362, 7.928], [3.353, 6.667, 1.717], [10.402, 4.257, 8.648]], "Si": [[3.048, 10.801, 2.23], [4.411, 1.576, 6.081], [6.097, 2.563, 0.942], [4.066, 8.095, 1.522], [1.216, 3.686, 1.27], [7.318, 5.127, 0.248], [0.299, 4.434, 7.308], [8.308, 1.108, 8.111], [6.661, 7.795, 6.55], [3.905, 0.771, 10.518], [8.605, 0.286, 3.689], [1.296, 1.662, 6.21], [8.649, 6.215, 2.783], [4.805, 6.034, 4.777], [10.206, 4.89, 10.117], [6.938, 7.526, 9.431], [2.396, 6.144, 2.914], [9.232, 8.883, 5.399], [10.894, 7.925, 2.833], [8.124, 2.665, 5.393], [0.621, 1.323, 3.279]]}}, "structure_relaxed_by_dft": {"cubic_cell_side_angstrom": 11.018, "positions_angstrom": {"B": [[2.809, 3.109, 9.993], [6.142, 10.631, 7.087], [8.364, 10.312, 1.101], [0.257, 8.779, 0.419], [5.696, 3.763, 6.071], [4.849, 1.726, 3.276], [9.067, 8.743, 10.534], [2.215, 5.278, 8.844], [4.848, 9.288, 10.095], [9.748, 4.726, 5.038], [10.444, 10.629, 7.124], [8.233, 1.414, 10.852], [1.136, 6.887, 10.309], [6.278, 7.178, 2.887]], "O": [[9.465, 3.396, 4.884], [5.712, 6.03, 3.419], [0.486, 0.332, 6.643], [10.184, 8.421, 4.178], [2.924, 0.277, 0.683], [6.956, 3.765, 5.535], [10.39, 9.08, 10.448], [5.249, 1.506, 0.103], [8.16, 7.782, 5.86], [1.698, 0.16, 3.013], [8.489, 8.062, 9.515], [8.488, 10.232, 4.903], [4.153, 8.555, 11.001], [7.764, 1.542, 4.294], [4.405, 10.517, 9.665], [6.721, 6.937, 7.936], [5.571, 8.064, 2.146], [10.981, 4.116, 0.321], [9.608, 0.125, 8.081], [0.694, 2.399, 2.086], [2.863, 1.443, 6.48], [8.349, 9.014, 0.678], [10.149, 0.695, 3.399], [8.262, 1.876, 9.564], [2.235, 6.248, 9.808], [5.121, 0.165, 6.37], [1.514, 5.47, 7.683], [1.259, 7.226, 3.245], [8.467, 2.102, 6.882], [5.239, 2.75, 6.888], [7.667, 2.114, 0.869], [5.452, 7.282, 5.618], [4.367, 0.536, 2.814], [7.981, 10.68, 2.354], [1.332, 7.995, 0.072], [6.657, 6.472, 10.62], [7.905, 5.234, 1.757], [8.737, 0.18, 0.107], [10.88, 6.392, 10.156], [3.263, 9.236, 2.348], [2.818, 4.071, 9.037], [5.553, 2.593, 2.474], [6.008, 8.829, 9.586], [4.858, 4.777, 5.765], [2.449, 3.332, 0.287], [1.037, 2.018, 4.667], [0.078, 9.133, 1.738], [6.39, 9.323, 6.91], [4.599, 2.079, 4.563], [10.524, 5.148, 6.081], [0.797, 2.96, 7.032], [8.629, 4.848, 10.349], [3.27, 6.065, 4.271], [10.205, 9.366, 6.633], [1.703, 4.786, 2.363], [7.607, 7.409, 3.089], [9.224, 5.599, 4.149], [3.188, 1.857, 9.591], [6.122, 4.05, 0.279], [9.971, 6.85, 2.055], [6.908, 0.332, 7.962], [3.354, 6.686, 1.701], [10.432, 4.279, 8.67]], "Si": [[3.05, 10.822, 2.229], [4.413, 1.584, 6.107], [6.111, 2.571, 0.951], [4.075, 8.113, 1.519], [1.207, 3.688, 1.269], [7.327, 5.139, 0.241], [0.295, 4.452, 7.319], [8.315, 1.093, 8.133], [6.679, 7.804, 6.548], [3.928, 0.776, 10.531], [8.614, 0.287, 3.701], [1.289, 1.671, 6.223], [8.667, 6.222, 2.781], [4.816, 6.039, 4.771], [10.22, 4.904, 10.14], [6.952, 7.535, 9.432], [2.402, 6.154, 2.899], [9.257, 8.894, 5.409], [10.909, 7.938, 2.836], [8.131, 2.662, 5.41], [0.612, 1.324, 3.282]]}}, "run_times": ["melt and quench on the learned potential PET-MAD-S 1.6 (with VASP's single points, to correct its pressure), 4 runs (98 atoms): 6,847 to 7,522 s each on 4 vCPUs (AMD EPYC).", "r²SCAN+rVV10 relaxation in VASP, 6 runs (98 atoms): 209 to 613 s each on 16 vCPUs (AMD EPYC, Intel Xeon).", "r²SCAN response to a field in VASP, 4 runs (98 atoms): 693 to 1,427 s each on 16 vCPUs (AMD EPYC, Intel Xeon).", "r²SCAN response to a field in VASP (again, by damped steps, as the Born charges had missed their sum rule), 3 runs (98 atoms): 842 to 2,381 s each on 16 vCPUs (AMD EPYC, Intel Xeon).", "r²SCAN+rVV10 force constants in VASP, 4 runs (98 atoms): 321 to 613 s each on 16 vCPUs (AMD EPYC, Intel Xeon).", "r²SCAN+rVV10 elastic constants in VASP, 5 runs (98 atoms): 634 to 818 s each on 16 vCPUs (AMD EPYC, Intel Xeon).", "HSE06 levels in VASP, 4 runs (98 atoms): 84 to 139 s each on 16 vCPUs (AMD EPYC, Intel Xeon).", "r²SCAN optical spectrum in VASP, 4 runs (98 atoms): 345 to 587 s each on 16 vCPUs (AMD EPYC, Intel Xeon).", "melt and quench on the learned potential PET-MAD-S 1.6, 2 runs (98 atoms): 8,345 to 8,552 s each on 4 vCPUs (AMD EPYC).", "r²SCAN+rVV10 elastic constants in VASP, with no result: 1,055 s on 16 vCPUs (AMD EPYC)."]}